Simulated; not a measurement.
{"step": "Ir(cyclo[CCHCHCHCH])* → Ir* + cyclo[CCHCHCHCH]*", "face": "Ir(111)", "about": "Part of a network of reactions for the thermal atomic layer deposition of Ir on itself. The slab was cut from the crystal at rev-vdW-DF2's lattice (a = 3.859 Å), and is 11.1 Å thick, with its lowest 67% of atoms held. In rev-vdW-DF2's tests of this slab with Cl, CO and an adatom, a finer k-mesh than the energies' moved an energy of adsorption by up to 0.02 eV (1.0%), a wider cell (where the site was the same) by 0.05 eV (2.3%), and more held layers by 0.06 eV (2.9%), where the percentages are of those energies' mean size.", "method": "Plane-wave PAW DFT in our DFT code. rev-vdW-DF2 made the structures and vibrations, from starts that learned potentials proposed, and r²SCAN+rVV10, optB88-vdW and RPBE are single points on those structures. optB88-vdW is close kin to rev-vdW-DF2, so their agreement shows little, and RPBE has no dispersion, so it binds large fragments too weakly. A star marks what is adsorbed. Each fragment is alone in its cell on a clean face, where a film that grows is crowded and rough. Energies are electronic, with no zero-point energy unless they say so. The slab is Ir96, with its lowest 64 atoms held, in a cell of 1.03 nm² by 27.5 Å, with a dipole correction. Its k-mesh is 2×2 shifted for structures and 3×3 shifted for energies, which are extrapolated from a Gaussian smearing of 0.2 eV. Each energy had a search for lower electronic states. rev-vdW-DF2's also tested for a magnet, and the other methods have spin only where it found one. Wavenumbers are with the slab held still, so by the reduced mass the stretch of a bond to one of its atoms is too low, by up to about half where that atom is much the lighter. Reactants and products are each at their lowest found, and apart, from runs that aren't among those timed here. Atoms count as bonded within 1.22 times the sum of their covalent radii plus 0.1 Å, and hollows of different stacking aren't told apart.", "search": "The learned potential PET-MAD began 32 scans, and refined the lowest, which it also tried at 24 other places. Another learned potential climbed from 32 copies of the lowest tops. DFT tried 3 of the lowest paths, and a lower one may exist. Moves between sites and conformers are taken to be faster than the step. One calculator jumped between all these structures, which is the likely cause of any warning on its trajectory's energy.", "known_errors": ["Against 15 barriers of small molecules on Ru, Rh, Ir and NiAl, derived from measurements (three are those of functionals that match molecular beams, one of them RPBE), the mean absolute error was 0.41 eV (46% of the mean size) in rev-vdW-DF2, 0.50 (55%) in r²SCAN+rVV10, 0.35 (39%) in optB88-vdW and 0.16 (18%) in RPBE. On average rev-vdW-DF2 put the 7 from the gas 0.56 eV (77%) too low, the 5 splittings on the surface 0.29 eV (31%) too low and the 3 recombinations 0.28 eV (22%) too high. In rev-vdW-DF2, 29 differences between them of over 0.2 eV (0.87 on average) were 58% off, and 86% had the right sign. So rev-vdW-DF2 missed our pass mark (0.2 eV and 25%, with differences under 50% off and 85% right in sign). RPBE met it. Trends between faces are barely tested. No measured case had a halogen, a precursor or a large ligand, or was on Mo or a silicide.", "In all 26 whole reactions that were checked against tabulated enthalpies (of metal halides, carbonyls and RuO₄), all four methods put the way from the gaseous precursor to the film too far uphill, by a mean 1.6 to 1.9 eV a molecule (47% to 57% of the mean size). Their spread doesn't show this error, and how it's shared among the steps is unknown.", "A random 162 steps were searched again on PET-MAD alone, about three times as hard and from another seed. In rev-vdW-DF2 its top was over 0.1 eV lower (about 14% of a typical barrier) in 24, and that much higher in 11. Only 10 of the lower ones were converged saddles that lead to the products, and those were at most 0.5 eV lower.", "As a test of the program alone, VASP made r²SCAN+rVV10 single points on the same structures for 1099 steps of smaller fragments without spin. Its barriers differed from our DFT code's by a mean 0.004 eV (0.6% of their mean size), and by at most 0.03."], "outcome": "The top is a saddle that was converged on DFT's forces, with a negative curvature along its mode. DFT relaxations from its two sides gave the structures before and after it. Those could stop at 0.05 eV/Å, so either may be a shelf and no true minimum.", "top_above_the_reactants_eV": {"rev-vdW-DF2": 1.0, "r²SCAN+rVV10": 1.09, "optB88-vdW": 0.88, "RPBE": 0.82, "range": "0.27 eV, 28% of their mean size (0.21 eV without RPBE)"}, "reaction_energy_eV": {"rev-vdW-DF2": 0.56, "r²SCAN+rVV10": 0.59, "optB88-vdW": 0.57, "RPBE": 0.55, "range": "0.04 eV, 7% of their mean size (0.03 eV without RPBE)", "signs": "agree"}, "rates": {"about": "By transition-state theory, at kT/h over the highest in free energy of the top and the two sides, with no tunnelling, diffusion or count of equivalent paths. Where two fragments meet, a constant is per site, and is to be multiplied by both coverages. The adsorbate's atoms vibrate harmonically on a rigid slab, with imaginary modes and those under 50 cm⁻¹ raised to that, which understates the entropy of what is loosely bound.", "°C": [200, 300, 400], "forward": {"rev-vdW-DF2_zero_point_change_to_the_top_eV": -0.03, "rev-vdW-DF2_prefactor_over_the_top_at_300_°C_per_s": "1.0e+13", "log10_rate_constant_per_s": {"rev-vdW-DF2": [2.7, 4.5, 5.8], "r²SCAN+rVV10": [1.6, 3.7, 5.1], "optB88-vdW": [3.9, 5.5, 6.7], "RPBE": [4.5, 6.0, 7.1], "range": [2.9, 2.3, 2.0], "range_without_RPBE": [2.3, 1.8, 1.6]}}, "backward": {"rev-vdW-DF2_zero_point_change_to_the_top_eV": -0.02, "rev-vdW-DF2_prefactor_over_the_top_at_300_°C_per_s": "1.1e+13", "log10_rate_constant_per_s": {"rev-vdW-DF2": [8.5, 9.4, 10.0], "r²SCAN+rVV10": [7.8, 8.8, 9.4], "optB88-vdW": [9.8, 10.4, 10.8], "RPBE": [10.2, 10.8, 11.1], "range": [2.4, 2.0, 1.7], "range_without_RPBE": [2.0, 1.6, 1.4]}}}, "in_rev-vdW-DF2": {"apart": {"Ir(cyclo[CCHCHCHCH])*": "Ir to 3 Ir; C to 1 Ir (×5)", "Ir*": "Ir to 3 Ir", "cyclo[CCHCHCHCH]*": "C to 2 Ir; C to 1 Ir (×4)"}, "along_the_path": {"before": {"eV_against_the_top_on_the_structures_mesh": -0.58, "parting_Ir1–C7_Å": 2.21, "bonded": "Ir to 3 Ir; C to 2 Ir; C to 1 Ir (×2)"}, "top": {"eV_against_the_top_on_the_structures_mesh": 0.0, "parting_Ir1–C7_Å": 2.85, "bonded": "Ir to 3 Ir; C to 3 Ir; C to 1 Ir (×2)"}, "after": {"eV_against_the_top_on_the_structures_mesh": -0.2, "parting_Ir1–C7_Å": 3.58, "bonded": "Ir to 3 Ir; C to 3 Ir; C to 1 Ir (×2)"}}, "at_the_top": {"bonds_to_the_slab_Å": {"Ir1–Ir(s)": [2.37, 2.49, 2.88], "C2–Ir(s)": [2.04, 2.44, 2.44], "C3–Ir(s)": [2.19], "C9–Ir(s)": [2.18]}, "own_bonds_Å": {"C2–C3": 1.47, "C3–C5": 1.46, "C5–C7": 1.38, "C2–C9": 1.48, "C7–C9": 1.48}, "bader_charge_e": -0.34, "bader_charges_e": {"Ir1": -0.05, "C2": -0.21, "C3": -0.11, "C5": -0.04, "C7": -0.07, "C9": -0.11}, "work_function_eV": {"clean": 5.75, "with_it": 4.72}, "d_band_centre_of_the_bonded_atoms_when_clean_eV": -2.13, "largest_move_of_a_slab_atom_Å": 0.16, "wavenumbers_cm-1": "51i 66 99 141 168 201 252 270 374 577 603 700 758 784 790 809 867 967 972 1009 1061 1091 1224 1242 1306 1451 3050 3058 3066 3111", "structure_Å": "Ir1 0.00 0.00 1.97; C2 -0.43 -4.51 1.71; C3 -1.62 -3.80 2.20; H4 -2.54 -4.33 2.46; C5 -1.16 -2.69 3.04; H6 -1.83 -2.07 3.63; C7 0.22 -2.63 3.02; H8 0.85 -2.03 3.68; C9 0.74 -3.74 2.18; H10 1.66 -4.24 2.48; Ir(s) 0.95 1.33 0.09; Ir(s) -0.49 -1.13 -0.05; Ir(s) -1.78 1.25 0.08; Ir(s) -1.85 -3.43 0.04; Ir(s) -0.42 -5.83 0.16; Ir(s) 0.99 -3.44 0.04"}}, "doubts": ["Some of these results are doubtful; see the notes after them."], "notes_on_the_results": {"doubts": ["Ir(cyclo[CCHCHCHCH])* has a ring that lies on the slab, and holds its Ir by only one carbon, so it's well on the way to splitting."]}, "run_times": ["a search for a fragment's poses with the learned potential PET-MAD (106 atoms): 819 s on 16 vCPUs (AMD EPYC).", "a search for a step's saddles with the learned potential PET-MAD (106 atoms): 1,690 s on 16 vCPUs (AMD EPYC).", "rev-vdW-DF2 search for a saddle and its ends in our DFT code, with the learned potential PET-MAD choosing the steps (106 atoms): 1,434 s on 16 vCPUs (AMD EPYC).", "rev-vdW-DF2 relaxation of a slab in our DFT code (96 atoms): 58 s on 16 vCPUs (AMD EPYC).", "rev-vdW-DF2 single point on a slab in our DFT code, with a search for lower electronic states, 3 runs (96 to 106 atoms): 30 to 731 s each on 16 vCPUs (AMD EPYC).", "r²SCAN+rVV10 single point on a slab in our DFT code, with a search for lower electronic states, 2 runs (96 to 106 atoms): 206 to 316 s each on 16 vCPUs (AMD EPYC).", "optB88-vdW single point on a slab in our DFT code, with a search for lower electronic states, 2 runs (96 to 106 atoms): 52 to 121 s each on 16 vCPUs (AMD EPYC).", "RPBE single point on a slab in our DFT code, with a search for lower electronic states, 2 runs (96 to 106 atoms): 39 to 116 s each on 16 vCPUs (AMD EPYC, Intel Xeon).", "searches for saddles and their ends with a learned potential, and not DFT (106 atoms): 9 s on one shared H100.", "rev-vdW-DF2 force constants of an adsorbate by finite differences in our DFT code, 2 runs (106 atoms): 688 to 943 s each on 16 vCPUs (AMD EPYC)."]}